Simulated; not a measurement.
{"formula": "Cs3Er2YS6", "space_group": "C2/m", "property": "band gap", "method": {"name": "HSE06, without phonons or spin–orbit coupling", "program": "our DFT code", "known_error": "In our tests on six semiconductors with 4f electrons in the core, HSE06's gap was narrower than the measured one, mostly an edge of absorption, by 0.35 eV on average and by up to 0.6."}, "notes": ["HSE06's band edges were sought on its k-mesh, at points where the ground state's bands lie at or near their edges, and where its own levels pointed to a narrower gap. So a place that symmetry doesn't fix is usually taken from those bands, and is only rough.", "Real 4f levels can lie within the gap, and absorb light below it.", "Coordinates of k are in the reciprocal axes of the conventional cell.", "The remaining notes are on the crystal's structure and ground state.", "Er is calculated as trivalent, with its 4f electrons held in the core, so their moment and levels are left out. Its PAW file is pslibrary's, regenerated with an added f projector that was set by agreement with VASP."], "values": {"band_gap_eV": 3.02, "gap_type": "indirect", "valence_top_at": "Γ", "conduction_bottom_at": "zone-boundary point k = (0, 1, 0)", "least_direct_gap_eV": 3.38, "least_direct_gap_at": "near k = (0.5, 0.39, −0.5)"}, "structure": {"cell": {"a": 6.981, "b": 12.09, "c": 8.343, "beta": 106.2}, "sites": [["Cs", "2a", 0, 0, 0], ["Cs", "4g", 0, 0.3338, 0], ["Er", "4h", 0, 0.1667, 0.5], ["Y", "2d", 0, 0.5, 0.5], ["S", "4i", 0.2245, 0, 0.6818], ["S", "8j", 0.2288, 0.3319, 0.682]], "relaxed_in": "r²SCAN+rVV10", "starting_structure": "a calculated one from the Alexandria database"}, "ground_state": {"method": "r²SCAN+rVV10", "program": "our DFT code", "energy_above_hull_meV_per_atom": 3, "band_gap_eV": 2.42, "magnetic_order_without_4f_moments": "none"}, "run_times": {"this_property": ["Our DFT code, HSE06 single point with band energies (12 atoms, 30 k-points, bands at 5 k-points): 3.5 min on 16 vCPUs (Intel Xeon)."]}}